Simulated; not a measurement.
{"formula": "Sr5Ca3Mn7TiO24", "space_group": "Cm", "property": "electric field gradients and quadrupole couplings", "method": {"name": "r²SCAN+U (U = 1.7 eV on Mn and 1.4 eV on Ti)", "program": "dft", "known_error": "In our tests on 74 crystals, none a known magnet or with a U, 83 quadrupole couplings lay typically 10% from the measured ones, but small ones can be far off, and in four salts with nearly degenerate d orbitals Fe's Mössbauer splittings were mostly 1.6 to 3 times too large."}, "notes": ["The gradients are for atoms at rest. Vzz is the tensor's principal value of largest size. A coupling is the size of eQVzz/h, for the isotope's tabulated quadrupole moment Q (Stone, IAEA, INDC(NDS)-0833, 2021). A site's number counts its element's sites in the structure's order.", "The gradients are those of the magnetic state, whose order, uneven filling of the orbitals or slight distortion can give a site a gradient or an asymmetry that the structure's symmetry forbids. Where it makes a site's atoms differ, the largest is given. An NQR line leaves out the hyperfine field of that order, which would split it.", "The remaining notes are on the crystal's structure and ground state.", "In our tests on oxides, the gap in r²SCAN with a U missed measured ones by 0.5 eV on average, and was about as often too wide as too narrow.", "r²SCAN+U can choose the wrong magnetic order, or give one to a crystal that really has none."], "caution": "Some of these results are doubtful; see the notes after them.", "values": {"sites": {"Sr1": {"Vzz_1e21_V_per_m2": -1.69, "asymmetry": 0.75, "isotope": "87Sr", "quadrupole_coupling_size_MHz": 12.5, "highest_NQR_line_MHz": 1.98}, "Sr2": {"Vzz_1e21_V_per_m2": 2.25, "asymmetry": 0.81, "isotope": "87Sr", "quadrupole_coupling_size_MHz": 16.6, "highest_NQR_line_MHz": 2.61}, "Sr3": {"Vzz_1e21_V_per_m2": 1.6, "asymmetry": 0.5, "isotope": "87Sr", "quadrupole_coupling_size_MHz": 11.8, "highest_NQR_line_MHz": 1.92}, "Sr4": {"Vzz_1e21_V_per_m2": -1.86, "asymmetry": 0.6, "isotope": "87Sr", "quadrupole_coupling_size_MHz": 13.7, "highest_NQR_line_MHz": 2.22}, "Ca1": {"Vzz_1e21_V_per_m2": -1.29, "asymmetry": 0.35, "isotope": "43Ca", "quadrupole_coupling_size_MHz": 1.27, "highest_NQR_line_MHz": 0.269}, "Ca2": {"Vzz_1e21_V_per_m2": -1.29, "asymmetry": 0.26, "isotope": "43Ca", "quadrupole_coupling_size_MHz": 1.28, "highest_NQR_line_MHz": 0.271}, "Mn1": {"Vzz_1e21_V_per_m2": -4.14, "asymmetry": 0.07, "Vzz_axis": "towards a neighbouring O", "isotope": "55Mn", "quadrupole_coupling_size_MHz": 33.1, "highest_NQR_line_MHz": 9.91}, "Mn2": {"Vzz_1e21_V_per_m2": -0.25, "asymmetry": 0.66, "Vzz_axis": "along c (towards a neighbouring O)", "isotope": "55Mn", "quadrupole_coupling_size_MHz": 2.01, "highest_NQR_line_MHz": 0.562}, "Mn3": {"Vzz_1e21_V_per_m2": 0.25, "asymmetry": 0.51, "Vzz_axis": "towards a neighbouring O", "isotope": "55Mn", "quadrupole_coupling_size_MHz": 2.02, "highest_NQR_line_MHz": 0.58}, "Mn4": {"Vzz_1e21_V_per_m2": 0.71, "asymmetry": 0.63, "Vzz_axis": "towards a neighbouring O", "isotope": "55Mn", "quadrupole_coupling_size_MHz": 5.65, "highest_NQR_line_MHz": 1.59}, "Mn5": {"Vzz_1e21_V_per_m2": -3.65, "asymmetry": 0.1, "Vzz_axis": "towards a neighbouring O", "isotope": "55Mn", "quadrupole_coupling_size_MHz": 29.1, "highest_NQR_line_MHz": 8.71}, "Ti": {"Vzz_1e21_V_per_m2": -0.51, "asymmetry": 0.96, "isotope": "49Ti", "quadrupole_coupling_size_MHz": 3.04, "highest_NQR_line_MHz": 0.587}, "O1": {"Vzz_1e21_V_per_m2": 7.01, "asymmetry": 0.22, "isotope": "17O", "quadrupole_coupling_size_MHz": 4.34, "highest_NQR_line_MHz": 1.29}, "O2": {"Vzz_1e21_V_per_m2": 7.07, "asymmetry": 0.11, "isotope": "17O", "quadrupole_coupling_size_MHz": 4.38, "highest_NQR_line_MHz": 1.31}, "O3": {"Vzz_1e21_V_per_m2": 11.7, "asymmetry": 0.04, "isotope": "17O", "quadrupole_coupling_size_MHz": 7.27, "highest_NQR_line_MHz": 2.18}, "O4": {"Vzz_1e21_V_per_m2": 12.1, "asymmetry": 0.01, "isotope": "17O", "quadrupole_coupling_size_MHz": 7.47, "highest_NQR_line_MHz": 2.24}, "O5": {"Vzz_1e21_V_per_m2": 11.7, "asymmetry": 0.11, "isotope": "17O", "quadrupole_coupling_size_MHz": 7.27, "highest_NQR_line_MHz": 2.18}, "O6": {"Vzz_1e21_V_per_m2": 7.18, "asymmetry": 0.06, "isotope": "17O", "quadrupole_coupling_size_MHz": 4.44, "highest_NQR_line_MHz": 1.33}, "O7": {"Vzz_1e21_V_per_m2": 12.4, "asymmetry": 0.01, "isotope": "17O", "quadrupole_coupling_size_MHz": 7.69, "highest_NQR_line_MHz": 2.31}, "O8": {"Vzz_1e21_V_per_m2": 12.3, "asymmetry": 0.04, "isotope": "17O", "quadrupole_coupling_size_MHz": 7.62, "highest_NQR_line_MHz": 2.28}, "O9": {"Vzz_1e21_V_per_m2": 12.4, "asymmetry": 0.04, "isotope": "17O", "quadrupole_coupling_size_MHz": 7.65, "highest_NQR_line_MHz": 2.29}, "O10": {"Vzz_1e21_V_per_m2": 12.0, "asymmetry": 0.11, "isotope": "17O", "quadrupole_coupling_size_MHz": 7.43, "highest_NQR_line_MHz": 2.22}, "O11": {"Vzz_1e21_V_per_m2": 12.0, "asymmetry": 0.13, "isotope": "17O", "quadrupole_coupling_size_MHz": 7.41, "highest_NQR_line_MHz": 2.22}, "O12": {"Vzz_1e21_V_per_m2": 11.8, "asymmetry": 0.08, "isotope": "17O", "quadrupole_coupling_size_MHz": 7.3, "highest_NQR_line_MHz": 2.19}, "O13": {"Vzz_1e21_V_per_m2": 6.9, "asymmetry": 0.05, "isotope": "17O", "quadrupole_coupling_size_MHz": 4.27, "highest_NQR_line_MHz": 1.28}, "O14": {"Vzz_1e21_V_per_m2": 12.0, "asymmetry": 0.03, "isotope": "17O", "quadrupole_coupling_size_MHz": 7.41, "highest_NQR_line_MHz": 2.22}}}, "structure": {"cell": {"a": 10.766, "b": 10.693, "c": 7.545, "beta": 90.01}, "sites": [["Sr", "2a", 0, 0, 0], ["Sr", "2a", 0.0001, 0, 0.4978], ["Sr", "2a", 0.5023, 0, 0.4974], ["Sr", "4b", 0.249, 0.2519, 0.4974], ["Ca", "2a", 0.5002, 0, 1.0001], ["Ca", "4b", 0.2512, 0.2521, 1.0003], ["Mn", "2a", 0.2508, 0, 0.246], ["Mn", "2a", 0.7488, 0, 0.2455], ["Mn", "2a", 0.7488, 0, 0.7517], ["Mn", "4b", 0.5007, 0.249, 0.2455], ["Mn", "4b", 0.5008, 0.2491, 0.7519], ["Ti", "2a", 0.251, 0, 0.7525], ["O", "2a", 0.2307, 0, 0.0027], ["O", "2a", 0.2701, 0, 0.494], ["O", "2a", 0.7226, 0, 0.9986], ["O", "2a", 0.769, 0, 0.4981], ["O", "4b", 0.0295, 0.2511, 0.9988], ["O", "4b", 0.1233, 0.127, 0.7314], ["O", "4b", 0.1244, 0.3756, 0.2666], ["O", "4b", 0.1253, 0.1253, 0.268], ["O", "4b", 0.1245, 0.3756, 0.7294], ["O", "4b", 0.3718, 0.3723, 0.2211], ["O", "4b", 0.3718, 0.3724, 0.7763], ["O", "4b", 0.3761, 0.125, 0.214], ["O", "4b", 0.3781, 0.1268, 0.7778], ["O", "4b", 0.4802, 0.2489, 0.4976]], "relaxed_in": "r²SCAN+U (U = 1.7 eV on Mn and 1.4 eV on Ti)", "starting_structure": "a calculated one from the Alexandria database"}, "ground_state": {"method": "r²SCAN+U", "program": "dft", "energy_above_hull_meV_per_atom": 38, "magnetic_order": "ferrimagnetic", "kind_of_order_is_decided_in_this_method": false}, "notes_on_the_results": {"notes": ["By Löwdin's projections, Mn1's d orbitals hold 4.98 electrons, and dxy + dx²−y² − (dxz + dyz)/2 − dz² is −0.03, with z along the axis of Vzz; Mn4's d orbitals hold 4.98 electrons, and dxy + dx²−y² − (dxz + dyz)/2 − dz² is +0.01, with z along the axis of Vzz; Mn5's d orbitals hold 4.98 electrons, and dxy + dx²−y² − (dxz + dyz)/2 − dz² is −0.03, with z along the axis of Vzz. These counts move charge from anions to cations, so they compare only between sites with like neighbours, and to about 0.03 electron. A positive imbalance makes Vzz more positive, but uneven p orbitals, which aren't counted, often outweigh it.", "Where the asymmetry is near 1, Vzz's sign and axis say little.", "The remaining notes are on the crystal's structure and ground state.", "The magnetic order is undecided, since the lowest states are too close to rank with confidence.", "In rougher runs, whose k-points may differ, another magnetic order lies only 1.9 meV per Mn above the one that is given, and has a gap in r²SCAN+U that is about 0.3 eV narrower."]}, "run_times": {"this_property": ["r²SCAN+U single point with electric field gradients (40 atoms, 96 k-points, spin-polarised): 2.2 min on 16 vCPUs (AMD EPYC).", "r²SCAN+U single point (40 atoms, 96 k-points, spin-polarised): 2.1 min on 16 vCPUs (AMD EPYC).", "Together these used 69 vCPU-minutes."]}}